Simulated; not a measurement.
{"formula": "RbZn2(BO3)Cl2", "space_group": "R32", "property": "point defect", "of": {"defect": "Cl on O's site"}, "method": {"name": "HSE06 supercell at one k-point, with the atoms held where r²SCAN left them after a search in PBEsol, and corrected for its size", "program": "VASP 6.6.1, with our DFT code for the band gap and the permittivities, and pydefect 0.10.1 for the correction"}, "notes": ["Charges from +1 to −1 were calculated, in a supercell of 54 atoms whose images lie 9.9 Å apart. There, at one mean-value k-point, away from Γ, VASP relaxed twelve defect structures with PBEsol, and then, with r²SCAN, the best at each charge that the defect held. A relaxation stops, often at its first step in the second functional, once it is predicted to gain under 4 meV more in the first or 8 meV in the second, and that gain is counted. One that runs out of steps may have up to 50 meV left. The size correction (after Kumagai and Oba) uses a static permittivity of 4.5 to 5.2 by axis.", "The remaining notes are on the crystal's structure and ground state.", "The gap in r²SCAN is typically 20 to 30% too narrow, by our tests."], "caution": "Some of these results are doubtful; see the notes after them.", "structure": {"cell": {"a": 4.972, "c": 27.379}, "sites": [["Rb", "3a", 0, 0, 0], ["Zn", "6c", 0, 0, 0.1926], ["B", "3b", 0, 0, 0.5], ["O", "9e", 0.7236, 0, 0.5], ["Cl", "6c", 0, 0, 0.275]], "relaxed_in": "r²SCAN", "starting_structure": "a calculated one from the Open Quantum Materials Database"}, "values": {"host_band_gap_eV": 5.61, "stable_charges": [1, -1], "transition_levels": [{"charges": "+1/-1", "above_valence_band_eV": 4.0, "below_conduction_band_eV": 1.6}]}, "ground_state": {"method": "r²SCAN", "program": "our DFT code", "energy_above_hull_meV_per_atom": 0, "magnetic_order": "none"}, "notes_on_the_results": {"notes": ["VASP then ran HSE06 on three of the defect's structures and on the perfect cell, with the atoms held. Those are the states that were stable in r²SCAN or might become so, and the hybrid hasn't tested any other charge. The valence-band top is the perfect cell's highest level, moved by r²SCAN's step from its k-point to the true top, and the gap of 5.6 eV is HSE06's by our DFT code.", "As the Fermi level rises through the gap, the defect's charge goes from +1 to −1. (+1/−1) lies 4.00 eV above the valence-band top and 1.60 eV below the conduction-band bottom. It takes more than one electron at once (negative U), and there the charge 0 lies 0.65 eV higher.", "Counting from the valence-band top, the study from r²SCAN's energies, in the same gap, has (+1/−1) at 3.87 eV.", "At a charge of +1, it has 1 B at 1.92 Å and 2 Zn at 2.44 to 2.53 Å, where O had 1 B at 1.37 Å and 2 Zn at 1.95 Å, and lies 0.8 Å off the site. At a charge of −1, it has 1 Zn at 2.26 Å, 1 B at 3.10 Å and 1 Rb at 3.16 Å, where O had 1 B at 1.37 Å and 2 Zn at 1.95 Å (of which 1 Zn is now 3.46 Å away), and lies 2.6 Å off the site, and one Cl atom has moved 2.1 Å away from the defect's site.", "At a charge of −1 it has moved so far that it is really an interstitial beside a vacancy. Only the nearest neighbours are listed, so longer bonds may be left out.", "HSE06 often makes so wide a gap too narrow, by a few tenths of an eV or, in the widest, by over 2 eV, so levels may lie further from one edge or both than is given, and one just inside the true gap may be missed."], "on_the_method": {"known_error": "This sort of defect wasn't checked systematically, but donors' levels deeper than 0.1 eV were 0.3 eV from measured ones on average, and anion vacancies' 0.5 eV."}}, "run_times": {"this_property": ["Our DFT code, r²SCAN single point (9 atoms, 49 k-points): 8 s on 4 vCPUs (AMD EPYC).", "Our DFT code, HSE06 single point with band energies (9 atoms, 32 k-points, bands at 1 k-point): 23 s on 16 vCPUs (AMD EPYC).", "Our DFT code, r²SCAN single point with band energies (9 atoms, 108 k-points, bands at 4 k-points): 10 s on 4 vCPUs (AMD EPYC).", "Our DFT code, r²SCAN DFPT Γ-point phonons, permittivity and Born charges with their ground state (9 atoms, 49 k-points, further k-points of its own for the field's response): 23 s on 16 vCPUs (AMD EPYC).", "pydefect, finite-size charge corrections, 12 runs: 2 to 3 s each on 4 vCPUs (AMD EPYC), summing to 27 s.", "Its runs, timed or not, include those on the perfect crystal, and the semilocal search for the defect's structures."]}}